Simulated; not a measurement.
{"formula": "Ta3W2Mo", "space_group": "P4/mmm", "property": "Bader charges", "method": {"name": "r²SCAN, with Bader's analysis of the density", "program": "our DFT code", "known_error": "In our tests on over 100 crystals, our DFT code's and VASP's mean charges of an element differed by 0.01 e in the median, and by about 0.3 e at most, in perchlorates, where our DFT code's match a calculation with all the electrons."}, "notes": ["Sites are numbered by element in the order of the structure's list, and are given only where an element's atoms differ by 0.05 e or more.", "A Bader charge is not an oxidation state: in a salt it's usually smaller, and in an alloy it also counts how the atoms share the space.", "Our own script averages the atoms' charges, and gives any maximum of the density on a bond between two like atoms of a non-metal or metalloid to those atoms.", "Electrons between the atoms, as in an electride, count as an atom's unless the density has a maximum there.", "The values leave out spin–orbit coupling."], "values": {"mean_charges_e": {"Ta": 0.65, "W": -0.71, "Mo": -0.53}, "charges_of_unlike_sites_e": {"Ta1": 0.7, "Ta2": 0.63}, "mean_basin_volumes_Å3": {"Ta": 14.9, "W": 19.0, "Mo": 17.6}}, "structure": {"cell": {"a": 3.223, "c": 9.67}, "sites": [["Ta", "1a", 0, 0, 0], ["Ta", "2g", 0, 0, 0.3344], ["W", "2h", 0.5, 0.5, 0.1667], ["Mo", "1d", 0.5, 0.5, 0.5]], "relaxed_in": "r²SCAN", "starting_structure": "a calculated one from the Alexandria database"}, "ground_state": {"method": "r²SCAN", "program": "our DFT code", "energy_above_hull_meV_per_atom": 9, "magnetic_order": "none"}, "run_times": {"this_property": ["Our DFT code, r²SCAN single point with Bader charges (6 atoms, 864 k-points): 26 s on 4 vCPUs (AMD EPYC)."]}}